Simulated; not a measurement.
{"material": "Hf0.5Zr0.5O2 with Ge on 6.25% of the cation sites, as a (111) film at -2% biaxial strain", "series": ["Hf0.5Zr0.5O2 with 2 X on cation sites, in a cell of 32 formula units, as a (111) film at -2% strain: the element X changes", "Hf0.5Zr0.5O2 with 2 Ge on cation sites, in a cell of 32 formula units, as a (111) film: the strain changes", "Fluorite oxides with 2 Ge on cation sites, in a cell of 32 formula units, as a (111) film at -2% strain: the host changes", "Hf0.5Zr0.5O2 with n Ge on cation sites, in a cell of 32 formula units, as a (111) film at -2% strain: the number n changes"], "method": "Plane-wave PAW DFT in our DFT code, with static nuclei, in a neutral periodic cell of 32 formula units, Hf15Zr15Ge2O64. Structures were searched with the learned potential PET-MAD, which also proposed the steps, and relaxed on r²SCAN+rVV10's forces at the k-point (¼, ¼, ¼). Values in r²SCAN, PBEsol and LDA are each relaxed again in that functional, on its own lattice, and HSE06's are single points on the r²SCAN+rVV10 structures. Energies, gaps and charges are taken on four k-points that include Γ, after a search for lower electronic states, which also tries spin in the main method, and in the others if the gap is narrow. A gap is between the last filled and the first empty level there, a defect's included. The smooth cutoff is centred at 570 eV, or 510 eV in HSE06. The film is a bulk cell with no surfaces, whose plane is held at this strain from the same composition's stress-free polar phase (positive is tensile). It can stretch and shear out of that plane. The polar phase's long axis is a, its polar and spacer layers alternate along b, and its polar axis is c. Space groups are those of the pure oxides. Each phase was tested for a plateau by relaxing its atoms further, towards 0.001 eV/Å, and then its cell if they moved, and any fall of over 0.5 meV per formula unit was kept. The cations are in one fixed quasi-random arrangement. Coordinations are Hoppe's effective ones, with their weighted bond lengths. The search for the tetragonal phase leans against forms in which Hf and Zr lose their eighth bond, and of two searches for a sevenfold phase, one that keeps it whole is preferred to one that half collapses. Each rival phase is clamped to the same plane, in the lowest of the orientations that fit it best. The polar phase has the film's named orientation, and is listed again in its own lowest one, which is the fair match for its rivals. Lattices are in the first one's axes. The orientations that are tried follow the pure phase's shape and symmetry, so with dopants or vacancies an untried one can lie lower. The other methods keep the main one's orientations, which needn't be their lowest, as the functionals differ in how far they favour a denser one. A phase that wasn't found may last in an orientation that fits less well. Two cells' levels are lined up by the mean electrostatic potential at their O atoms. There is no vibrational, surface or interface energy.", "known_errors": ["The checks against measurements give mean differences, for r²SCAN+rVV10 unless another method is named. Our marks were set beforehand. A value's is in brackets, and changes between compositions or stresses have to be within 50% of their size, with 80% going the right way.", "The polar phase's lattice constants, against measured ones of HfO2 with Ce, Y or Zr and of ZrO2: 0.6% off on 16 values (mark 1%). This met our marks.", "The HSE06 gap, against a film of Hf0.5Zr0.5O2: 6% too high on 1 value (mark 10%). This met our marks.", "The tetragonal phase's energy over the monoclinic's at 0 K, against the heats of that change in hot HfO2 and ZrO2: 28% too high on 2 values (mark 30%); the change is 98% off. This missed our marks.", "Whether the dopants with which one lab found a high remanent polarisation (Y, La, Sr, Ba, Nd, Sm and Er) favour polar over monoclinic HfO2, at 6.25%, more than those with a low one (Al, Ga, In, Mg, Co and Ni): 42 of 42 pairs go the right way. This met our marks. The order within either group wasn't tested.", "Which way HfO2's phases move with more Y, Sr, Ba, Mg or Ce, against experiment: 5 of 6 go the right way. This met our marks. The wrong one is Mg's.", "Other dopants weren't checked, nor the effects of vacancies or strain.", "VASP's r²SCAN+rVV10 differs by 6% on 23 energies (of 36 meV per formula unit on average).", "In undoped crystals, on 33 energies (of 47 meV per formula unit on average), the differences from the RPA are 6% for r²SCAN+rVV10, 33% for r²SCAN, 13% for PBEsol, 35% for LDA and 50% for HSE06.", "A doped cell's stress-free phases are searched twice, the second time harder. So a lower form may remain.", "Another quasi-random arrangement of the dopants changed 84 energies between phases by 24% on average, and 28 meV per formula unit at most."], "doubts": ["Some of these results are doubtful; see the notes after them."], "lowest_of_these": {"r²SCAN+rVV10": "tetragonal", "r²SCAN": "monoclinic", "PBEsol": "monoclinic", "LDA": "tetragonal", "HSE06": "monoclinic"}, "phases": {"polar orthorhombic (Pca2₁)": {"search": "PET-MAD relaxed 25 starts, of which 15 kept this phase, and r²SCAN+rVV10 refined 2.", "r²SCAN+rVV10": {"a_b_c_A": [5.239, 4.98, 5.018], "angles_deg": [88.5, 88.5, 88.6], "volume_per_cation_site_A3": 32.69, "by_element": {"Ge": {"coordination": 5.4, "bond_A": 1.9, "bader_charge_e": 2.53}, "Hf": {"coordination": 6.5, "bond_A": 2.108, "bader_charge_e": 2.72}, "Zr": {"coordination": 6.6, "bond_A": 2.124, "bader_charge_e": 2.69}, "O": {"coordination": 3.2, "bond_A": 2.097, "bader_charge_e": -1.35}}, "mean_anion_shifts_from_fluorite_A": {"tetragonal_along_a": 0.376, "polar_along_c": 0.252, "antipolar_along_c": 0.271}, "mean_stress_in_the_plane_GPa": -8.3, "rms_shift_from_the_pure_phase_A": 0.14}, "r²SCAN": {"a_b_c_A": [5.266, 4.993, 5.035], "angles_deg": [88.5, 88.4, 88.5]}, "PBEsol": {"a_b_c_A": [5.228, 4.976, 5.012], "angles_deg": [88.5, 88.5, 88.6]}, "LDA": {"a_b_c_A": [5.174, 4.937, 4.968], "angles_deg": [88.6, 88.6, 88.6]}, "gap_eV": {"r²SCAN+rVV10": 4.42, "r²SCAN": 4.45, "PBEsol": 3.74, "LDA": 3.74, "HSE06": 5.57}}, "monoclinic (P2₁/c)": {"search": "PET-MAD relaxed 18 starts, of which 18 kept this phase, and r²SCAN+rVV10 refined 2.", "r²SCAN+rVV10": {"a_b_c_A": [5.032, 5.136, 5.346], "angles_deg": [83.4, 87.2, 89.1], "volume_per_cation_site_A3": 34.28, "by_element": {"Ge": {"coordination": 5.4, "bond_A": 1.898, "bader_charge_e": 2.53}, "Hf": {"coordination": 6.3, "bond_A": 2.11, "bader_charge_e": 2.73}, "Zr": {"coordination": 6.2, "bond_A": 2.115, "bader_charge_e": 2.69}, "O": {"coordination": 3.1, "bond_A": 2.097, "bader_charge_e": -1.35}}, "mean_stress_in_the_plane_GPa": -2.1}, "r²SCAN": {"a_b_c_A": [5.048, 5.151, 5.368], "angles_deg": [83.3, 87.2, 89.2]}, "PBEsol": {"a_b_c_A": [5.03, 5.134, 5.344], "angles_deg": [83.4, 87.0, 89.0]}, "LDA": {"a_b_c_A": [4.986, 5.093, 5.287], "angles_deg": [83.5, 87.1, 89.0]}, "gap_eV": {"r²SCAN+rVV10": 4.58, "r²SCAN": 4.55, "PBEsol": 3.9, "LDA": 3.96, "HSE06": 5.72}, "last_filled_and_first_empty_levels'_shifts_from_the_polar_phase_eV": {"HSE06": [-0.13, 0.03]}}, "antipolar orthorhombic (Pbca)": {"search": "PET-MAD relaxed 20 starts, of which 20 kept this phase, and r²SCAN+rVV10 refined 2.", "r²SCAN+rVV10": {"a_b_c_A": [5.199, 5.017, 4.974], "angles_deg": [88.6, 89.4, 88.6], "volume_per_cation_site_A3": 32.42, "by_element": {"Ge": {"coordination": 5.8, "bond_A": 1.939, "bader_charge_e": 2.51}, "Hf": {"coordination": 6.8, "bond_A": 2.123, "bader_charge_e": 2.73}, "Zr": {"coordination": 6.8, "bond_A": 2.134, "bader_charge_e": 2.69}, "O": {"coordination": 3.3, "bond_A": 2.111, "bader_charge_e": -1.35}}, "mean_stress_in_the_plane_GPa": -5.6}, "r²SCAN": {"a_b_c_A": [5.214, 5.032, 4.988], "angles_deg": [88.5, 89.5, 88.7]}, "PBEsol": {"a_b_c_A": [5.193, 5.013, 4.969], "angles_deg": [88.6, 89.4, 88.6]}, "LDA": {"a_b_c_A": [5.15, 4.97, 4.929], "angles_deg": [88.6, 89.3, 88.5]}, "gap_eV": {"r²SCAN+rVV10": 4.08, "r²SCAN": 4.06, "PBEsol": 3.47, "LDA": 3.5, "HSE06": 5.22}, "last_filled_and_first_empty_levels'_shifts_from_the_polar_phase_eV": {"HSE06": [0.09, -0.25]}}, "tetragonal (P4₂/nmc)": {"search": "PET-MAD relaxed 27 starts, of which 27 kept this phase, and r²SCAN+rVV10 refined 4.", "r²SCAN+rVV10": {"a_b_c_A": [5.211, 5.05, 5.058], "angles_deg": [87.3, 88.4, 88.1], "volume_per_cation_site_A3": 33.21, "by_element": {"Ge": {"coordination": 4.0, "bond_A": 1.785, "bader_charge_e": 2.51}, "Hf": {"coordination": 6.4, "bond_A": 2.119, "bader_charge_e": 2.73}, "Zr": {"coordination": 6.6, "bond_A": 2.141, "bader_charge_e": 2.69}, "O": {"coordination": 3.1, "bond_A": 2.095, "bader_charge_e": -1.35}}, "mean_stress_in_the_plane_GPa": -2.0, "rms_shift_from_the_pure_phase_A": 0.26, "share_of_Hf_and_Zr_with_eight_bonds_of_those_that_vacancies_allow": 0.53}, "r²SCAN": {"a_b_c_A": [5.236, 5.062, 5.069], "angles_deg": [87.3, 88.4, 88.1]}, "PBEsol": {"a_b_c_A": [5.2, 5.049, 5.055], "angles_deg": [87.2, 88.4, 88.1]}, "LDA": {"a_b_c_A": [5.14, 5.01, 5.016], "angles_deg": [87.2, 88.4, 88.2]}, "gap_eV": {"r²SCAN+rVV10": 4.61, "r²SCAN": 4.64, "PBEsol": 4.05, "LDA": 4.04, "HSE06": 5.77}, "last_filled_and_first_empty_levels'_shifts_from_the_polar_phase_eV": {"HSE06": [-0.05, 0.15]}}, "best-oriented polar": {"search": "PET-MAD relaxed 28 starts, of which 16 kept this phase, and r²SCAN+rVV10 refined 2.", "r²SCAN+rVV10": {"a_b_c_A": [5.239, 4.98, 5.018], "angles_deg": [88.5, 88.5, 88.6], "volume_per_cation_site_A3": 32.69, "by_element": {"Ge": {"coordination": 5.4, "bond_A": 1.9, "bader_charge_e": 2.53}, "Hf": {"coordination": 6.5, "bond_A": 2.108, "bader_charge_e": 2.72}, "Zr": {"coordination": 6.6, "bond_A": 2.124, "bader_charge_e": 2.69}, "O": {"coordination": 3.2, "bond_A": 2.097, "bader_charge_e": -1.35}}, "mean_stress_in_the_plane_GPa": -8.3}, "r²SCAN": {"a_b_c_A": [5.266, 4.993, 5.035], "angles_deg": [88.5, 88.4, 88.5]}, "PBEsol": {"a_b_c_A": [5.228, 4.976, 5.012], "angles_deg": [88.5, 88.5, 88.6]}, "LDA": {"a_b_c_A": [5.174, 4.937, 4.968], "angles_deg": [88.6, 88.6, 88.6]}, "gap_eV": {"r²SCAN+rVV10": 4.42, "r²SCAN": 4.45, "PBEsol": 3.74, "LDA": 3.74, "HSE06": 5.57}, "last_filled_and_first_empty_levels'_shifts_from_the_polar_phase_eV": {"HSE06": [0.0, 0.0]}}, "non-polar orthorhombic (Pbcn)": {"not_found": "It wasn't found without stress, so it wasn't tried as a film."}}, "r²SCAN+rVV10_structure_of_the_polar_phase": {"cell_A": [[10.477, 0.123, 0.134], [0.132, 9.958, 0.134], [0.132, 0.123, 10.034]], "fractional_positions": {"Ge": "0.0265 0.9920 0.0086; 0.2200 0.5020 0.2676", "Hf": "0.0164 0.0076 0.4985; 0.9778 0.2367 0.7498; 0.0086 0.5016 0.5035; 0.9880 0.7415 0.2519; 0.2654 0.2396 0.5038; 0.2628 0.7363 0.4923; 0.4884 0.2521 0.2534; 0.4792 0.2444 0.7491; 0.5203 0.5123 0.9955; 0.5164 0.5046 0.4982; 0.4875 0.7408 0.2452; 0.7277 0.0127 0.7487; 0.7650 0.2424 0.9973; 0.7676 0.2384 0.4952; 0.7698 0.7498 0.0013", "Zr": "0.9885 0.2358 0.2416; 0.0168 0.5057 0.0012; 0.9841 0.7468 0.7491; 0.2410 0.0124 0.2502; 0.2314 0.0065 0.7581; 0.2691 0.2569 0.0126; 0.2320 0.5118 0.7452; 0.2702 0.7364 0.0012; 0.5070 0.0074 0.0018; 0.5130 0.0076 0.4975; 0.4802 0.7416 0.7408; 0.7375 0.0101 0.2436; 0.7406 0.5093 0.2491; 0.7366 0.5126 0.7485; 0.7649 0.7443 0.4997", "O": "0.1413 0.1445 0.1265; 0.1179 0.1469 0.3789; 0.1323 0.1471 0.6311; 0.0834 0.1199 0.8831; 0.0758 0.4086 0.1856; 0.1837 0.4102 0.4275; 0.0653 0.4091 0.6794; 0.1797 0.4070 0.9211; 0.1551 0.6296 0.1379; 0.1121 0.6368 0.3770; 0.1294 0.6474 0.6234; 0.1147 0.6488 0.8809; 0.0694 0.9083 0.1707; 0.1796 0.9049 0.4204; 0.0664 0.9122 0.6762; 0.1784 0.9083 0.9380; 0.3908 0.1240 0.1326; 0.3659 0.1075 0.3779; 0.3824 0.1054 0.6299; 0.3493 0.1187 0.8813; 0.3187 0.3690 0.1884; 0.4350 0.3379 0.4357; 0.3142 0.3426 0.6765; 0.4350 0.3471 0.9309; 0.4066 0.6272 0.1092; 0.3524 0.5998 0.3544; 0.3805 0.6055 0.6136; 0.3659 0.6045 0.8672; 0.3263 0.8532 0.1686; 0.4311 0.8358 0.4272; 0.3097 0.8396 0.6716; 0.4254 0.8519 0.9121; 0.6373 0.1484 0.1238; 0.6178 0.1483 0.3729; 0.6300 0.1500 0.6228; 0.5995 0.1429 0.8753; 0.5734 0.4142 0.1778; 0.6826 0.4082 0.4267; 0.5650 0.4140 0.6816; 0.6861 0.4117 0.9254; 0.6457 0.6462 0.1232; 0.6130 0.6435 0.3729; 0.6316 0.6437 0.6202; 0.6154 0.6525 0.8725; 0.5700 0.9117 0.1795; 0.6831 0.9131 0.4266; 0.5660 0.9106 0.6753; 0.6795 0.9134 0.9305; 0.8986 0.0961 0.1028; 0.8690 0.1041 0.3653; 0.8817 0.1043 0.6178; 0.8395 0.1272 0.8563; 0.8233 0.3373 0.1738; 0.9332 0.3394 0.4231; 0.8181 0.3462 0.6667; 0.9337 0.3458 0.9257; 0.8954 0.6104 0.1284; 0.8647 0.6066 0.3773; 0.8843 0.6100 0.6270; 0.8660 0.6150 0.8783; 0.8186 0.8373 0.1833; 0.9359 0.8412 0.4285; 0.8143 0.8425 0.6808; 0.9348 0.8616 0.9335"}}, "notes_on_the_results": {"doubts": ["The cell that is listed as the monoclinic phase is strongly distorted, and lies 37% of the way to the tetragonal phase.", "The cell that is listed as tetragonal is so only on average. It has distorted with the cell's own period, and only 53% of the Hf and Zr that could have eight bonds keep them. An undistorted tetragonal phase would lie higher."]}, "run_times": ["one phase's search with PET-MAD, and its r²SCAN+rVV10 relaxations in our DFT code, 5 runs (96 atoms): 207 to 347 s each on 4 vCPUs (AMD EPYC).", "one phase's search with PET-MAD, and its r²SCAN+rVV10 relaxations in our DFT code, 5 runs (96 atoms): 261 to 378 s each on 8 vCPUs (AMD EPYC).", "tighter r²SCAN+rVV10 relaxations of the phases in our DFT code, 6 runs (96 atoms): 62 to 151 s each on 8 vCPUs (AMD EPYC, AMD EPYC 9755, Intel Xeon).", "one phase's r²SCAN+rVV10 relaxations in our DFT code as a clamped film, with starts and steps from PET-MAD, 5 runs (96 atoms): 205 to 567 s each on 8 vCPUs (AMD EPYC, Intel Xeon).", "r²SCAN+rVV10 single points in our DFT code, with a search for lower electronic states and Bader charges (96 atoms): 1,318 s on 8 vCPUs (AMD EPYC).", "the phases, bands and saddle relaxed again in r²SCAN, in our DFT code, with steps from PET-MAD (96 atoms): 4,965 s on 8 vCPUs (Intel Xeon).", "tighter r²SCAN relaxations of the phases in our DFT code (96 atoms): 221 s on 8 vCPUs (Intel Xeon).", "r²SCAN single points in our DFT code, with a search for lower electronic states (96 atoms): 929 s on 8 vCPUs (Intel Xeon).", "the phases, bands and saddle relaxed again in PBEsol, in our DFT code, with steps from PET-MAD (96 atoms): 1,416 s on 8 vCPUs (Intel Xeon).", "tighter PBEsol relaxations of the phases in our DFT code (96 atoms): 559 s on 8 vCPUs (Intel Xeon).", "PBEsol single points in our DFT code, with a search for lower electronic states (96 atoms): 154 s on 8 vCPUs (AMD EPYC).", "the phases, bands and saddle relaxed again in LDA, in our DFT code, with steps from PET-MAD (96 atoms): 1,572 s on 8 vCPUs (Intel Xeon).", "tighter LDA relaxations of the phases in our DFT code (96 atoms): 186 s on 8 vCPUs (AMD EPYC).", "LDA single points in our DFT code, with a search for lower electronic states (96 atoms): 159 s on 8 vCPUs (Intel Xeon).", "HSE06 single points in our DFT code, with a search for lower electronic states (96 atoms): 2,835 s on 16 vCPUs (Intel Xeon).", "HSE06 single points in our DFT code, with a search for lower electronic states, 2 runs (96 atoms): 37 to 60 s each on one H100."]}